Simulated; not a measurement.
{"material": "amorphous SiO₂/largely crystalline HfO₂ with an oxide layer of 50% Ce and 50% Ga", "family": "dipole layers between amorphous silica and largely crystalline hafnia", "design": {"dopant": "Ce", "codopant": "Ga", "share": 50}, "added_cations_1e14_per_cm2": {"Ce": 3.63, "Ga": 3.63}, "method": "Learned potentials made this structure. NEP89 quenched the two films, and PET-MAD relaxed them, and then, with every mass set to 25 u, melted the middle of the stack at 5000 K, held it at 3200 K for 4.5 ps, cooled it to 1400 K in 9 ps and then to 100 K, and relaxed it. r²SCAN at 500 eV (PAW, Γ point, dipole correction) then relaxed it for up to 12 steps, towards 0.12 eV/Å. Atoms tagged 0 stayed where the potentials put them, and those tagged 2 moved as one body. The undoped stacks' and crystalline oxides' values were calculated beforehand in the DFT code, with the same PAW files. A threshold shift is the vacuum step of a blank, which is the same stack with a layer of HfO₂, less this stack's.", "check_against_measurements": "This method missed its check: for six elements, differences between mean shifts were 0.32 V off, where 0.25 was allowed and predicting no change gives 0.44. That supports a large change's direction, and not its size. The other quantities are unchecked. No measured shift was compared for Ce. No measured shift was compared for Ga.", "limits": "There is no silicon channel, gate metal or fixed charge, and the layer was put at the interface by hand. The potentials have no explicit long-range electrostatics. PET-MAD's energies favour large dipoles more than r²SCAN's do, so it probably exaggerates differences between layers. The slab's free faces can set its gap. The melt's height is fixed by an assumed volume for each oxide, which the added thickness mostly repeats.", "note": "This is one small glass. Its step scatters from glass to glass by 0.6 to 1.2 V, depending on the layer, so only the mean of many is a prediction. A state's shares are as the DFT code divides it among the atoms, and another division would give other shares.", "zero_of_the_shifts": "The blank only adds HfO₂ to HfO₂, which should shift nothing, yet its vacuum step lies 0.26 ± 0.05 V from that of the stack with no layer, for an unknown cause. So the zero of these shifts is unsure by about that much, and those from the blank were mostly more negative than the measured ones. This layer's mean shift is negative from the blank and positive from the stack with no layer, so the calculation doesn't show which way it moves a threshold.", "threshold_shift_of_all_cells_V": {"mean": -0.253, "standard_error": 0.059, "cells": 126, "mean_from_the_stack_with_no_layer": 0.024}, "r2SCAN": {"vacuum_step_hafnia_less_silica_eV": -1.241, "slab_gap_eV": 1.642, "highest_filled_state_shares": {"O": 0.94, "Si": 0.0, "Hf": 0.04, "Ce": 0.01, "Ga": 0.0}, "lowest_empty_state_shares": {"O": 0.04, "Si": 0.0, "Hf": 0.0, "Ce": 0.96, "Ga": 0.0}, "threshold_shift_V": -0.581, "largest_force_left_eV_per_angstrom": 0.109, "dopants": {"Ce": {"effective_coordination_number": 5.45, "oxygen_bond_angstrom": 2.262, "share_of_its_oxygens_on_Si": 0.27, "share_of_its_oxygens_on_Hf": 0.59}, "Ga": {"effective_coordination_number": 4.25, "oxygen_bond_angstrom": 1.892, "share_of_its_oxygens_on_Si": 0.21, "share_of_its_oxygens_on_Hf": 0.43}}, "Si_O_Si_bridges": 44, "oxygens_on_one_Si": 8, "O_O_bonds": 0}, "structure_from_the_learned_potentials": {"cell_angstrom": [10.5, 10.5, 29.0], "elements": "O O Si O O O O O O Si Si Si Si O O Si O Si O O O Si Si O O Si O O Si O O O O Si O Si Si O O Si O O O O O O O O Si O O O Si O O O O Si Si Si Si O Si Si O O O O O Si O O Hf O O Hf O Hf Hf O O O Hf Hf O O Hf O Hf O Hf O O O Hf O Hf O O O O O Hf O O O O O O O O O O O O O O O O Hf O O Hf Hf O O O Hf O O Hf Hf O O O Hf O O Hf Hf O Hf Hf Hf Ce O O Ga O O O Ce Ga O O O Ce Ga O O O O O Ga O Ce", "tags": "1100100101001000111011101110101010011110011010010110010101100001001110102121212121212111222222121111122122221112111121111112112222112222122121221111111111111111111111", "positions_angstrom": [[7.18, 2.36, 11.954], [4.345, 8.668, 9.863], [0.344, 5.976, 6.169], [9.718, 9.804, 5.357], [3.013, 2.194, 8.668], [4.152, 6.838, 7.856], [7.251, 0.693, 5.242], [5.012, 2.638, 10.508], [0.529, 8.757, 7.476], [8.478, 0.024, 10.348], [0.458, 9.596, 8.848], [3.5, 6.407, 6.429], [6.117, 6.152, 12.321], [6.832, 5.11, 6.719], [0.654, 3.058, 7.9], [5.507, 4.121, 6.587], [6.999, 10.31, 9.708], [0.861, 7.563, 10.998], [7.917, 5.833, 9.029], [6.113, 8.684, 7.861], [1.218, 1.995, 10.472], [4.136, 3.238, 9.287], [8.588, 5.904, 10.502], [4.323, 5.068, 5.972], [0.726, 8.149, 12.521], [1.931, 8.865, 13.404], [3.245, 4.695, 12.682], [5.189, 3.599, 8.095], [1.405, 1.993, 8.861], [5.562, 2.706, 5.715], [5.704, 9.258, 12.159], [8.28, 10.356, 7.445], [8.814, 1.628, 10.097], [6.818, 10.139, 8.128], [4.544, 0.043, 5.325], [0.876, 2.853, 11.776], [2.557, 5.071, 11.277], [1.526, 2.628, 18.039], [9.501, 9.553, 9.575], [5.759, 1.071, 5.879], [3.595, 9.379, 7.476], [7.526, 6.629, 11.516], [1.617, 2.4, 13.133], [9.48, 6.137, 7.098], [2.39, 8.186, 14.83], [8.721, 3.647, 7.449], [3.735, 7.748, 5.467], [1.3, 8.747, 9.948], [0.486, 8.895, 5.842], [8.708, 4.309, 10.834], [9.987, 6.74, 10.601], [1.92, 6.02, 6.646], [4.563, 8.34, 8.28], [5.98, 4.577, 12.118], [1.916, 9.595, 5.397], [3.317, 4.491, 9.943], [0.292, 7.362, 5.272], [4.463, 8.457, 11.478], [5.681, 2.988, 11.957], [8.717, 0.44, 5.974], [3.476, 9.358, 5.847], [0.119, 4.393, 5.69], [10.071, 3.192, 6.684], [8.539, 2.76, 11.219], [9.642, 1.796, 5.972], [0.574, 0.648, 8.472], [2.162, 6.602, 10.971], [3.156, 8.965, 12.328], [1.062, 4.382, 11.366], [8.234, 5.179, 7.586], [8.502, 10.084, 11.886], [5.866, 0.78, 7.475], [6.622, 5.879, 22.232], [8.372, 5.597, 15.698], [4.873, 6.992, 21.941], [10.061, 6.817, 18.49], [6.62, 4.506, 23.704], [4.92, 4.281, 19.662], [1.374, 3.215, 23.332], [10.149, 8.32, 19.908], [3.124, 4.506, 23.703], [6.742, 0.404, 20.096], [8.373, 8.466, 23.328], [6.561, 1.563, 18.45], [1.375, 9.721, 21.745], [8.55, 8.19, 17.926], [8.242, 4.347, 19.647], [8.394, 5.664, 18.209], [3.122, 5.879, 22.229], [3.122, 9.756, 23.704], [10.123, 0.632, 22.228], [10.123, 4.509, 23.704], [3.123, 2.065, 23.758], [6.623, 7.315, 23.757], [1.422, 9.451, 19.543], [1.374, 4.47, 21.748], [1.287, 9.324, 16.092], [10.001, 3.133, 19.569], [7.071, 8.533, 15.592], [4.837, 2.762, 17.869], [6.709, 8.361, 19.855], [8.371, 4.47, 21.749], [8.373, 3.215, 23.331], [10.122, 5.612, 20.148], [10.123, 2.067, 23.756], [3.122, 7.315, 23.754], [4.873, 1.744, 21.941], [10.123, 7.318, 23.756], [6.394, 6.814, 13.758], [4.88, 8.016, 17.825], [2.97, 5.16, 16.418], [8.371, 9.72, 21.744], [8.146, 0.311, 17.936], [10.291, 0.409, 19.563], [4.962, 0.286, 18.211], [3.01, 0.374, 20.118], [8.372, 6.995, 21.94], [3.102, 5.546, 19.996], [6.574, 5.483, 20.199], [8.651, 9.506, 16.323], [3.138, 8.316, 19.756], [6.61, 3.026, 19.79], [3.239, 1.476, 18.488], [6.622, 0.63, 22.231], [3.181, 3.052, 19.844], [8.523, 10.376, 14.497], [10.122, 9.758, 23.697], [1.374, 8.466, 23.328], [4.872, 9.717, 21.747], [1.374, 1.747, 21.941], [8.341, 9.411, 19.625], [1.359, 4.128, 19.664], [4.874, 4.468, 21.746], [6.624, 2.065, 23.757], [6.623, 9.756, 23.703], [4.873, 8.463, 23.33], [8.141, 2.896, 17.642], [8.372, 1.746, 21.94], [3.122, 0.63, 22.232], [9.998, 1.836, 17.973], [1.372, 6.995, 21.939], [4.98, 9.217, 19.55], [10.122, 5.881, 22.232], [4.874, 3.214, 23.33], [10.018, 1.504, 14.394], [1.025, 5.307, 18.039], [2.095, 10.421, 17.74], [4.486, 4.005, 16.431], [0.039, 3.065, 16.073], [10.322, 0.401, 16.455], [10.137, 8.338, 15.807], [3.215, 6.771, 18.029], [1.628, 3.863, 16.474], [3.141, 2.902, 15.512], [1.229, 8.053, 17.881], [8.321, 2.548, 14.715], [6.831, 6.566, 16.567], [7.919, 3.825, 15.896], [4.828, 6.865, 11.628], [1.254, 10.213, 14.119], [5.02, 5.361, 17.967], [4.816, 2.371, 13.147], [9.825, 2.551, 12.238], [3.257, 3.115, 13.664], [6.114, 4.387, 15.772], [7.407, 8.851, 13.274]]}, "structure_after_r2SCAN": {"cell_angstrom": [10.5, 10.5, 29.0], "elements": "O O Si O O O O O O Si Si Si Si O O Si O Si O O O Si Si O O Si O O Si O O O O Si O Si Si O O Si O O O O O O O O Si O O O Si O O O O Si Si Si Si O Si Si O O O O O Si O O Hf O O Hf O Hf Hf O O O Hf Hf O O Hf O Hf O Hf O O O Hf O Hf O O O O O Hf O O O O O O O O O O O O O O O O Hf O O Hf Hf O O O Hf O O Hf Hf O O O Hf O O Hf Hf O Hf Hf Hf Ce O O Ga O O O Ce Ga O O O Ce Ga O O O O O Ga O Ce", "tags": "1100100101001000111011101110101010011110011010010110010101100001001110102121212121212111222222121111122122221112111121111112112222112222122121221111111111111111111111", "positions_angstrom": [[7.249, 2.317, 11.92], [4.392, 8.66, 9.859], [0.344, 5.976, 6.169], [9.718, 9.804, 5.357], [3.034, 2.144, 8.616], [4.152, 6.838, 7.856], [7.251, 0.693, 5.242], [5.057, 2.532, 10.456], [0.529, 8.757, 7.476], [8.495, 0.016, 10.324], [0.458, 9.596, 8.848], [3.5, 6.407, 6.429], [6.17, 6.061, 12.297], [6.832, 5.11, 6.719], [0.654, 3.058, 7.9], [5.507, 4.121, 6.587], [7.006, 10.327, 9.706], [0.931, 7.51, 10.949], [7.933, 5.812, 9.04], [6.113, 8.684, 7.861], [1.272, 2.004, 10.445], [4.158, 3.165, 9.268], [8.651, 5.857, 10.491], [4.323, 5.068, 5.972], [0.833, 8.062, 12.488], [2.068, 8.746, 13.347], [3.303, 4.647, 12.672], [5.189, 3.599, 8.095], [1.425, 1.984, 8.832], [5.562, 2.706, 5.715], [5.832, 9.16, 12.149], [8.28, 10.356, 7.445], [8.878, 1.604, 10.069], [6.818, 10.139, 8.128], [4.544, 0.043, 5.325], [0.928, 2.829, 11.763], [2.608, 5.024, 11.269], [1.764, 2.446, 17.946], [9.499, 9.524, 9.552], [5.759, 1.071, 5.879], [3.595, 9.379, 7.476], [7.605, 6.556, 11.539], [1.705, 2.319, 13.082], [9.48, 6.137, 7.098], [2.557, 8.031, 14.735], [8.721, 3.647, 7.449], [3.735, 7.748, 5.467], [1.317, 8.734, 9.93], [0.486, 8.895, 5.842], [8.796, 4.266, 10.806], [10.044, 6.703, 10.571], [1.92, 6.02, 6.646], [4.563, 8.34, 8.28], [6.01, 4.501, 12.023], [1.916, 9.595, 5.397], [3.341, 4.398, 9.949], [0.292, 7.362, 5.272], [4.578, 8.402, 11.449], [5.738, 2.905, 11.891], [8.717, 0.44, 5.974], [3.476, 9.358, 5.847], [0.119, 4.393, 5.69], [10.071, 3.192, 6.684], [8.615, 2.72, 11.207], [9.642, 1.796, 5.972], [0.574, 0.648, 8.472], [2.232, 6.55, 10.9], [3.269, 8.908, 12.275], [1.101, 4.369, 11.403], [8.234, 5.179, 7.586], [8.55, 10.08, 11.86], [5.866, 0.78, 7.475], [6.88, 5.698, 22.105], [8.572, 5.4, 15.507], [5.131, 6.811, 21.814], [10.295, 6.643, 18.339], [6.878, 4.324, 23.577], [5.181, 4.102, 19.539], [1.632, 3.034, 23.205], [10.389, 8.133, 19.775], [3.382, 4.325, 23.576], [6.981, 0.224, 19.977], [8.631, 8.284, 23.201], [6.804, 1.377, 18.341], [1.633, 9.539, 21.619], [8.731, 7.978, 17.846], [8.492, 4.169, 19.512], [8.667, 5.437, 18.031], [3.379, 5.698, 22.103], [3.38, 9.574, 23.577], [10.381, 0.451, 22.101], [10.38, 4.327, 23.578], [3.381, 1.884, 23.632], [6.881, 7.134, 23.63], [1.667, 9.261, 19.452], [1.632, 4.288, 21.622], [1.499, 9.15, 16.047], [10.247, 2.957, 19.466], [7.293, 8.353, 15.514], [5.078, 2.582, 17.747], [6.935, 8.179, 19.799], [8.629, 4.289, 21.622], [8.631, 3.034, 23.205], [10.381, 5.446, 20.004], [10.381, 1.886, 23.629], [3.38, 7.133, 23.628], [5.131, 1.562, 21.815], [10.381, 7.137, 23.629], [6.429, 6.67, 13.757], [5.152, 7.838, 17.711], [3.222, 5.016, 16.288], [8.629, 9.538, 21.617], [8.392, 0.118, 17.849], [10.557, 0.233, 19.493], [5.21, 0.109, 18.098], [3.281, 0.183, 19.999], [8.63, 6.813, 21.814], [3.341, 5.362, 19.852], [6.834, 5.305, 20.057], [8.879, 9.301, 16.268], [3.395, 8.128, 19.646], [6.854, 2.844, 19.668], [3.486, 1.299, 18.376], [6.88, 0.448, 22.105], [3.438, 2.865, 19.733], [8.818, 10.102, 14.411], [10.38, 9.577, 23.571], [1.632, 8.284, 23.201], [5.13, 9.536, 21.62], [1.632, 1.565, 21.814], [8.565, 9.209, 19.532], [1.615, 3.943, 19.553], [5.132, 4.286, 21.62], [6.881, 1.884, 23.631], [6.881, 9.575, 23.576], [5.131, 8.282, 23.204], [8.384, 2.701, 17.548], [8.63, 1.565, 21.814], [3.38, 0.448, 22.106], [10.245, 1.659, 17.889], [1.63, 6.814, 21.813], [5.222, 9.049, 19.446], [10.38, 5.699, 22.106], [5.132, 3.033, 23.203], [10.236, 1.316, 14.318], [1.255, 5.098, 17.881], [2.339, 10.242, 17.642], [4.704, 3.822, 16.321], [0.231, 2.895, 16.008], [10.548, 0.202, 16.381], [10.368, 8.104, 15.818], [3.471, 6.6, 17.925], [1.822, 3.745, 16.407], [3.297, 2.733, 15.449], [1.501, 7.861, 17.799], [8.474, 2.251, 14.699], [7.016, 6.362, 16.43], [8.164, 3.63, 15.805], [4.917, 6.807, 11.575], [1.429, 10.091, 14.08], [5.279, 5.178, 17.83], [4.889, 2.283, 13.088], [9.89, 2.506, 12.236], [3.346, 3.042, 13.615], [6.35, 4.157, 15.66], [7.564, 8.712, 13.227]]}, "run_times": ["melt and quench of 2 cells with the learned potential PET-MAD, 64 runs (166 atoms): 2,570 to 5,156 s each on 4 vCPUs (AMD EPYC, Intel Xeon).", "r²SCAN relaxation, 128 runs (166 atoms): 388 to 4,850 s each on 16 vCPUs (AMD EPYC, Intel Xeon).", "HSE06 single point, 4 runs (166 atoms): 879 to 1,239 s each on 16 vCPUs (AMD EPYC, Intel Xeon)."]}